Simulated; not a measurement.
{"formula": "ScMgGa2", "space_group": "P4/mmm", "property": "surface energy and work function", "of": {"face": "(0 0 1)", "termination": "half a plane of ScMg, with 2 Ga at 2.01 Å beneath it as cut"}, "method": {"name": "r²SCAN on a slab", "program": "dft", "known_error": "In our r²SCAN tests, work functions were 0.2 eV too low on average and up to 0.7 (37 faces of 16 crystals), and five elements' mean surface energies within 21% of measurement; compounds' are untested."}, "notes": ["The surface stress is rough: in our test on one face of a metal, it went from 0.8 to 1.9 N/m with the mesh and the thickness.", "The cut leaves half of one plane on each side, and a face that ends in a whole plane can have very different values.", "The cut breaks 22.4 Mg–Ga (2.92 Å), 22.4 Sc–Ga (2.92 Å) and 11.2 Sc–Mg (2.98 Å) bonds per nm², for the two new faces together.", "The slab is bare and stoichiometric. A learned potential (PET-OMat) chose its cut and starting positions, from which r²SCAN relaxed it. A reconstruction may have been missed, and no other thickness was tried."], "values": {"surface_energy_J_per_m2": 1.67, "work_function_eV": 2.84, "tensile_surface_stress_averaged_over_directions_N_per_m": -2.6, "outer_atoms_move_out_from_slab_middle_A": {"Sc": -0.51, "Mg": -0.64}}, "structure": {"cell": {"a": 4.221, "c": 4.028}, "sites": [["Sc", "1a", 0, 0, 0], ["Mg", "1c", 0.5, 0.5, 0], ["Ga", "2e", 0, 0.5, 0.5]], "relaxed_in": "r²SCAN", "starting_structure": "a calculated one from the Alexandria database", "slab": {"atoms": 32, "thickness_A": 16.1, "surface_cell": {"a": 5.97, "b": 5.97, "gamma": 90.0}}}, "ground_state": {"method": "r²SCAN", "program": "dft", "energy_above_hull_meV_per_atom": 0, "magnetic_order": "none"}, "notes_on_the_results": {"notes": ["Another cut of this face gives 1.66 J/m², as the mean of its two sides."]}, "run_times": {"this_property": ["The learned potential PET-OMat, first guess at the structure, which DFT may not use (4 atoms): 9 s on 4 vCPUs (AMD EPYC).", "The learned potential PET-OMat, screening and relaxations of candidate slabs, 3 runs (at most 112 atoms): from 22 s (1 face) to 85 s (13 faces) on 16 vCPUs (Intel Xeon), summing to 2.2 min.", "r²SCAN relaxation in a fixed cell, 5 runs (cell with vacuum): from 14 s (16 atoms, 81 k-points, 4 steps) to 44 s (32 atoms, 49 k-points, 5 steps) on 16 vCPUs, summing to 2.4 min.", "r²SCAN single point, 4 runs (cell with vacuum): from 47 s (16 atoms, 182 k-points) to 86 s (40 atoms, 70 k-points) on 16 vCPUs (Intel Xeon), summing to 4.6 min.", "r²SCAN single point, 6 runs: from 19 s (4 atoms, 2,873 k-points) to 80 s (8 atoms, 1,540 k-points) on 4 vCPUs (Intel Xeon), summing to 4.5 min.", "Together these used 2.8 vCPU-hours.", "These runs were for 5 cuts of its faces together."]}}